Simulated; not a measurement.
{"formula": "AcCH", "space_group": "C2/m", "property": "Bader charges", "method": {"name": "r²SCAN, with Bader's analysis of the density", "program": "our DFT code", "known_error": "In our tests on over 100 crystals, our DFT code's and VASP's mean charges of an element differed by 0.01 e in the median, and by about 0.3 e at most, in perchlorates, where our DFT code's match a calculation with all the electrons."}, "notes": ["A Bader charge is not an oxidation state: in a salt it's usually smaller, and in an alloy it also counts how the atoms share the space.", "Our own script averages the atoms' charges, and gives any maximum of the density on a bond between two like atoms of a non-metal or metalloid to those atoms.", "Electrons between the atoms, as in an electride, count as an atom's unless the density has a maximum there.", "The values leave out spin–orbit coupling."], "structure": {"cell": {"a": 7.608, "b": 4.158, "c": 6.962, "beta": 94.31}, "sites": [["Ac", "4i", 0.1485, 0, 0.2466], ["C", "4i", 0.433, 0, 0.0528], ["H", "4i", 0.1867, 0, 0.6137]], "relaxed_in": "r²SCAN", "starting_structure": "a calculated one from the Alexandria database"}, "values": {"mean_charges_e": {"Ac": 1.85, "C": -1.06, "H": -0.79}, "mean_basin_volumes_Å3": {"Ac": 26.4, "C": 16.3, "H": 12.2}}, "ground_state": {"method": "r²SCAN", "program": "our DFT code", "energy_above_hull_meV_per_atom": 0, "magnetic_order": "none"}, "run_times": {"this_property": ["Our DFT code, r²SCAN single point with Bader charges (6 atoms, 784 k-points): 31 s on 4 vCPUs (Intel Xeon)."]}}